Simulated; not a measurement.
{"formula": "Ba2SiS4", "space_group": "Pnma", "property": "surface energy and band edges", "of": {"face": "(0 1 0)", "termination": "half a plane of S, with Ba2SiS2 at 1.73 Å beneath it as cut"}, "method": {"name": "r²SCAN+rVV10 on a slab, with HSE06 for the band edges that are marked so", "program": "dft", "known_error": "In our tests on ten faces, ionisation energies were on average 0.4 eV off in HSE06 and 0.8 in r²SCAN, and up to 1.1 and 1.7 too low (MgO), and seven faces' affinities 0.3 and 0.4 eV off on average, and up to 0.9 and 1.2; the surface energy is untested."}, "notes": ["The band edges are the crystal's own, and leave out the face's states in the gap.", "The cut leaves half of one plane on each side, and a face that ends in a whole plane can have very different values.", "The cut breaks 18.6 Ba–S (3.19 to 3.50 Å) bonds per nm², for the two new faces together.", "The slab is bare and stoichiometric. A learned potential (PET-OMat) chose its cut and starting positions, from which r²SCAN+rVV10 relaxed it, with its middle held. A reconstruction may have been missed.", "The remaining notes are on the crystal's structure and ground state.", "The gap in r²SCAN+rVV10 is typically 20 to 30% too narrow, by our tests."], "values": {"surface_energy_J_per_m2": 0.54, "ionisation_energy_eV": 5.9, "electron_affinity_eV": 2.39, "ionisation_energy_hse06_eV": 6.27, "electron_affinity_hse06_eV": 2.19, "gap_at_face_eV": 3.29, "filled_surface_states_above_valence_top_eV": 0.22, "tensile_surface_stress_averaged_over_directions_N_per_m": 0.0, "outer_atoms_move_out_from_slab_middle_A": {"S": -0.08}}, "structure": {"cell": {"a": 8.924, "b": 6.758, "c": 12.035}, "sites": [["Ba", "4c", 0.0204, 0.25, 0.1709], ["Ba", "4c", 0.367, 0.25, 0.911], ["Si", "4c", 0.2677, 0.25, 0.5759], ["S", "4c", 0.003, 0.25, 0.9024], ["S", "4c", 0.1911, 0.25, 0.409], ["S", "8d", 0.1747, 0.5058, 0.6475]], "relaxed_in": "r²SCAN+rVV10", "starting_structure": "a calculated one from the Materials Project", "slab": {"atoms": 84, "thickness_A": 20.3, "surface_cell": {"a": 8.92, "b": 12.04, "gamma": 90.0}}}, "ground_state": {"method": "r²SCAN+rVV10", "program": "dft", "energy_above_hull_meV_per_atom": 0, "magnetic_order": "none"}, "run_times": {"this_property": ["The learned potential PET-OMat, first guess at the structure, which DFT may not use (28 atoms): 9 s on 4 vCPUs (Intel Xeon).", "The learned potential PET-OMat, screening and relaxations of candidate slabs, 3 runs (at most 128 atoms): from 88 s (1 face) to 7.9 min (12 faces) on 16 vCPUs, summing to 11 min.", "r²SCAN+rVV10 relaxation in a fixed cell, 6 runs (cell with vacuum): from 17 s (28 atoms, 6 k-points, 5 steps) to 70 s (84 atoms, 6 k-points, 7 steps) on 16 vCPUs (AMD EPYC), summing to 4.3 min.", "r²SCAN+rVV10 single point, 5 runs (28 atoms): from 16 s (18 k-points) to 32 s (9 k-points, cell with vacuum) on 4 vCPUs (AMD EPYC), summing to 1.8 min.", "r²SCAN+rVV10 single point, 7 runs (cell with vacuum): from 12 s (56 atoms, 2 k-points) to 39 s (84 atoms, 6 k-points) on 16 vCPUs (AMD EPYC), summing to 2.7 min.", "r²SCAN+rVV10 single point with band energies, 3 runs (cell with vacuum): from 59 s (56 atoms, 9 k-points, bands at 16 k-points) to 1.7 min (84 atoms, 6 k-points, bands at 14 k-points) on 16 vCPUs (AMD EPYC), summing to 4.0 min.", "r²SCAN+rVV10 single point with band energies, 2 runs (28 atoms, bands at 1 k-point): 16 s (12 k-points) and 18 s (8 k-points) on 4 vCPUs (AMD EPYC).", "HSE06 single point with band energies (28 atoms, 8 k-points, bands at 5 k-points): 32 s on 32 vCPUs (AMD EPYC).", "HSE06 single point, 3 runs (cell with vacuum): from 26 s (28 atoms, 4 k-points) to 50 s (56 atoms, 2 k-points) on 16 vCPUs (AMD EPYC), summing to 2.1 min.", "Together these used 6.9 vCPU-hours.", "These runs were for 3 cuts of its faces together."]}}